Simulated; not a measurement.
{"formula": "YTaCo", "space_group": "P4/nmm", "property": "optical response and colour of a metal", "method": {"name": "r²SCAN", "program": "dft", "known_error": "In our tests on 21 metals, its reflectance near 633 nm missed the measured one by 4 percentage points in the median, but by 19 to 28 in copper, TiN and AuAl₂, and in an earlier test by 38 in VN."}, "notes": ["The spectrum is that of independent particles, without local fields or spin–orbit coupling. The free electrons' damping isn't calculated, but taken as 0.1 eV. The transitions between bands are smeared by 0.1 eV, and their lifetimes, which would smooth peaks and dips, are left out.", "A reflectance is a flat surface's at normal incidence, and the colour is that of its mirror reflection in daylight. They and ε are means over polarisations. The film is free-standing and has that mean ε, and the sunlight is AM1.5G. The sphere is far smaller than the wavelength, and a value for a range is a mean over photon energy. The dip is the lowest clear local minimum from 390 to 750 nm, and its place is only rough.", "The lowest plasmon is taken as the first energy at which ε₁ rises through zero with an ε₂ under 2, or under 5 if that zero is sharp. The strongest peak of energy loss can lie far higher. Over 8 eV ε₁ often grazes zero, so the plasmon can be many eV wide, and another zero could have counted. Its energy hasn't been tested against measurement.", "The remaining notes are on the crystal's structure and ground state.", "r²SCAN puts the magnetic metals Cr, Fe and Co too low in energy beside many of their compounds, so one that has been made can seem unstable, most of all where that element is among its competing phases."], "values": {"unscreened_plasma_energy_of_free_electrons_eV": 3.82, "least_unscreened_plasma_energy_over_polarisations_eV": 2.87, "polarisation_of_plasmon_and_onset": "across c", "lowest_plasmon_eV": 15.25, "interband_onset_eV": null, "reflectance_percent": {"450 nm": 52, "550 nm": 47, "633 nm": 50, "650 nm": 50}, "permittivity_at_633_nm": {"ε1": 5.8, "ε2": 21}, "dip_in_reflectance": {"wavelength_nm": 520, "reflectance_percent": 44}, "interband_ε2": {"0.5 eV": 24, "0.75 eV": 15, "1 eV": 12, "1.25 eV": 18, "1.5 eV": 24, "2 eV": 20, "3 eV": 18, "5 eV": 9.7}, "colour_CIELAB": {"L*": 75, "a*": 6, "b*": -3, "C*": 7}, "sunlight_absorbed_by_an_opaque_piece_percent": 49, "daylight_through_a_10_nm_film_percent": 25, "width_of_hyperbolic_range_eV": 0.0, "absorption_of_a_small_sphere_in_water_um2_per_um3": {"400 to 700 nm": 11, "700 to 1350 nm": 4.8}, "mean_interband_ε2_from_800_to_2500_nm": 17}, "structure": {"origin_choice": 2, "cell": {"a": 4.357, "c": 6.262}, "sites": [["Y", "2c", 0.25, 0.25, 0.3749], ["Ta", "2a", 0.75, 0.25, 0], ["Co", "2c", 0.25, 0.25, 0.8182]], "relaxed_in": "r²SCAN", "starting_structure": "a calculated one from the Alexandria database"}, "ground_state": {"method": "r²SCAN", "program": "dft", "energy_above_hull_meV_per_atom": 45, "magnetic_order": "none"}, "notes_on_the_results": {"notes": ["The free electrons' plasma energy is 3.82 eV (4.2 across c and 2.9 along c). The plasmon is given for light polarised across c, where the crystal conducts best. That polarisation's ε₁ first rises through zero at 0.93 eV, but with an ε₂ of 14 that is too damped to count as a plasmon. The lowest zero that is sharp, or has little loss, is the plasmon at 15.25 eV.", "Up to 8 eV, the mean ε₂ of the transitions between bands has local peaks of 25 at 1.6 eV and 22 at 2.7 eV. For light polarised across c, the ε₂ of the transitions between bands is already over 1 at 0.3 eV, the lowest energy that is looked at, so no onset is given. A clear window, in which it stays under 1 just above the plasmon, is looked for only where the plasmon lies under 5 eV.", "At 633 nm, depending on the polarisation, it reflects 48% across c and 55% along c, a contrast of 7 points.", "Between 0.5 and 5 eV, a small sphere of it in water absorbs with its most prominent peak at 2.28 eV, where its cross-section for each volume is 12 μm² per μm³ and ε is 4.5 + 15i for the polarisation that absorbs most. By 5 eV that cross-section has risen further, to 55. The sphere's plasmon needs ε₁ near −3.5 and a small ε₂.", "From 3.11 eV to 3.80 eV, ε₁ is negative for one polarisation and positive for another, and that is the widest of several such stretches. But to count as hyperbolic it has to be larger in size than ε₂ in both, and no such range is 0.05 eV wide. Within that stretch it comes nearest at 3.28 eV, where ε is 1.5 + 17i across c and −1.6 + 17i along c."]}, "run_times": {"this_property": ["r²SCAN single point with independent-particle optics (6 atoms, 490 k-points, 245-point k-mesh for the optics, 107 bands, k·p interpolation between the k-points): 48 s on 4 vCPUs (AMD EPYC)."]}}